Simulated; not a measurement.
{"formula": "Ca3In2Ga3", "space_group": "Cmcm", "property": "relaxed structure and formation energy", "method": {"name": "r²SCAN", "program": "dft", "known_error": "On alloys and other crystals with few anions or none in our tests, it missed measured formation enthalpies by 0.05 eV per atom and volumes by 1.5% on average. Its competing phases and elements may have used any of our builds. Put on one zero, their energies agreed within 0.13 meV per atom in nine of ten, but about one magnetic run in fifty ended in another state."}, "notes": ["A learned potential took the relaxation's first steps, and DFT finished it. No distortion of lower symmetry was looked for, except any that an order of spins or orbitals brings, so the crystal may be unstable against one.", "The hull is built from a list of measured and predicted phases of these elements, in the same method. Most of those were relaxed by a learned potential and then loosely by DFT, which in a few left the potential's cell as it was.", "The states at the Fermi level are averaged over about 0.1 eV.", "A label such as Ca1 counts that element's sites, in the structure's order.", "The formation energy is relative to fcc Ca, tetragonal In and α-Ga.", "Our list of phases has no other structure of this formula, so none was compared."], "values": {"formation_energy_eV_per_atom": -0.554, "energy_above_hull_meV_per_atom": 42, "cohesive_energy_eV_per_atom": 3.0, "band_gap_eV": 0.0, "states_at_fermi_level_per_eV_per_atom": 0.25, "unenhanced_sommerfeld_coefficient_mJ_per_K2_per_mol_of_atoms": 0.59, "density_g_per_cm3": 4.72, "volume_Å3_per_atom": 24.57, "magnetic_order": "none", "dimensions_of_bonding": 3, "is_polar": false, "nearest_neighbours_Å": {"Ga–Ga": 2.56, "In–Ga": 2.76, "Ca–Ga": 3.2}, "neighbours": {"Ca1": "5 Ga (1 at 3.24, 2 at 3.30 and 2 at 3.31 Å), 4 In at 3.38 Å and 6 Ca (2 at 3.80 and 4 at 3.96 Å)", "Ca2": "7 Ga at 3.20 to 3.72 Å, 4 In (2 at 3.27, 1 at 3.32 and 1 at 3.50 Å) and 4 Ca (1 at 3.80, 1 at 3.91 and 2 at 3.96 Å)", "In": "4 Ga (2 at 2.76, 1 at 2.80 and 1 at 2.90 Å) and 6 Ca at 3.27 to 3.50 Å", "Ga1": "2 In at 2.80 Å (114° apart) and 7 Ca (4 at 3.20, 1 at 3.24 and 2 at 3.31 Å)", "Ga2": "1 Ga at 2.56 Å, 3 In (2 at 2.76 and 1 at 2.90 Å) and 5 Ca (2 at 3.22, 1 at 3.30 and 2 at 3.32 Å)"}, "shortest_distances_of_other_pairs_Å": {"In–In": 3.84}, "lowest_mixture_of_other_formulas": [{"formula": "CaGa2", "space_group": "P6_3/mmc", "share_of_atoms": 0.562, "formation_energy_eV_per_atom": -0.601, "structure_is_from": "the Materials Project"}, {"formula": "CaIn", "space_group": "I4/mmm", "share_of_atoms": 0.25, "formation_energy_eV_per_atom": -0.586, "structure_is_from": "the Materials Project"}, {"formula": "CaIn2", "space_group": "P6_3/mmc", "share_of_atoms": 0.188, "formation_energy_eV_per_atom": -0.594, "structure_is_from": "the Materials Project"}], "energy_above_that_mixture_meV_per_atom": 42}, "structure": {"cell": {"a": 4.581, "b": 11.25, "c": 15.256}, "sites": [["Ca", "4c", 0, 0.1352, 0.25], ["Ca", "8f", 0, 0.417, 0.1125], ["In", "8f", 0, 0.2891, 0.5967], ["Ga", "4c", 0, 0.847, 0.25], ["Ga", "8f", 0, 0.1033, 0.0352]], "relaxed_in": "r²SCAN", "before_relaxation": {"source": "a calculated one from the Alexandria database", "space_group": "Cmcm", "cell": {"a": 4.656, "b": 11.332, "c": 15.246}, "sites": [["Ca", "4c", 0, 0.138, 0.25], ["Ca", "8f", 0, 0.4185, 0.113], ["In", "8f", 0, 0.2877, 0.5966], ["Ga", "4c", 0, 0.8532, 0.25], ["Ga", "8f", 0, 0.1024, 0.038]]}}, "notes_on_the_results": {"notes": ["No moments survive from a start with parallel spins.", "Its electrons could fill whole bands, but these overlap the next by at least 1.57 eV."]}, "run_times": {"relaxation_and_ground_state": ["The learned potential PET-MAD, first guess at the structure, which DFT may not use (16 atoms): 10 s on 4 vCPUs (AMD EPYC).", "r²SCAN single point, 2 runs (16 atoms): 18 s (96 k-points, light settings) and 31 s (24 k-points, spin-polarised) on 4 vCPUs (AMD EPYC).", "r²SCAN single point, 2 runs (16 atoms): 16 s (288 k-points) and 16 s (96 k-points, spin-polarised, light settings) on 16 vCPUs (AMD EPYC).", "r²SCAN relaxation, 2 runs (16 atoms): 16 s (120 k-points, 5 steps) and 30 s (288 k-points, 4 steps) on 16 vCPUs (AMD EPYC).", "r²SCAN single point with band energies (16 atoms, 120 k-points, bands at 112 k-points): 22 s on 16 vCPUs (AMD EPYC).", "Together these used 31 vCPU-minutes."]}}